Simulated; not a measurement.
{"formula": "Cs2CdCl2F2", "space_group": "I4/mmm", "property": "spin–orbit splittings at the band edges", "method": {"name": "r²SCAN with spin–orbit coupling", "program": "dft", "known_error": "In our tests on 11 semiconductors with no atom heavier than tellurium, r²SCAN's split-off energies were typically 5% under the measured ones (in Carrier and Wei, arXiv:cond-mat/0403409), while its gaps are usually too narrow, and its spin splittings have had only one test against measurement (Sakano et al., arXiv:1205.3005)."}, "notes": ["The bands, and so the gap, were made self-consistent with spin–orbit coupling, with no atom moved.", "The crystal has an inversion, which with time reversal keeps every level twofold, so no band's spins are split.", "Coordinates of k are in the reciprocal axes of the conventional cell.", "The remaining notes are on the crystal's structure and ground state.", "The gap of a halide in r²SCAN+rVV10 is typically 25 to 35% too narrow, by our tests."], "values": {"r²SCAN_gap_without_the_coupling_eV": 4.45, "r²SCAN_gap_with_the_coupling_eV": 4.42, "valence_top_at": "zone-boundary point k = (0.5, 0.5, 0)", "conduction_bottom_at": "Γ", "valence_spin_splitting_meV": 0, "valence_spin_splitting_coefficient_α_eV_Å": 0, "conduction_spin_splitting_meV": 0, "conduction_spin_splitting_coefficient_α_eV_Å": 0}, "structure": {"cell": {"a": 4.725, "c": 16.088}, "sites": [["Cs", "4e", 0, 0, 0.3744], ["Cd", "2a", 0, 0, 0], ["Cl", "4e", 0, 0, 0.1576], ["F", "4c", 0, 0.5, 0]], "relaxed_in": "r²SCAN+rVV10", "starting_structure": "a calculated one, made by putting other elements into a structure from the Materials Project or the Crystallography Open Database and relaxing it with the learned potential PET-OMat"}, "ground_state": {"method": "r²SCAN+rVV10", "program": "dft", "energy_above_hull_meV_per_atom": 13, "magnetic_order": "none"}, "notes_on_the_results": {"notes": ["Without the coupling, neither edge is a threefold level that lies clear of the other bands, so no split-off energy is given."]}, "run_times": {"this_property": ["r²SCAN single point, 2 runs (7 atoms): 5 s (243 k-points) and 6 s (75 k-points) on 4 vCPUs (Intel Xeon).", "r²SCAN single point with band energies, 2 runs (7 atoms, 75 k-points): 6 s (bands at 7 k-points) and 10 s (bands at 39 k-points) on 4 vCPUs (Intel Xeon).", "r²SCAN+SOC single point with band energies (7 atoms, 75 k-points, with a search for the band edges over many further k-points): 4 s on 16 vCPUs (Intel Xeon).", "Together these used 2.9 vCPU-minutes."]}}